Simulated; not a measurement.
{"formula": "Fr2CoO3", "space_group": "Cmcm", "property": "band gap", "method": {"name": "HSE06, without phonons or spin–orbit coupling, but for the values that name the coupling", "program": "dft", "known_error": "In our tests on 44 magnetic insulators of 3d metals, HSE06 missed the measured gap, mostly an edge of absorption, by 0.7 eV on average, and was usually too wide."}, "notes": ["Whether the gap is direct is judged in the zone of the magnetic cell, which is twice as large as the crystal's primitive cell and folds its bands.", "Excitations within a partly filled d shell can absorb light far below this gap.", "That is with the moments along c, and is only an estimate, since a magnet's band edges may be other states in the two methods.", "The remaining notes are on the crystal's structure and ground state.", "Nearly all the compounds of Fr from which the hull is built are copies of like elements' compounds, so a missing competing phase is likelier than usual.", "r²SCAN+U can choose the wrong magnetic order, or give one to a crystal that really has none."], "caution": "The crystal's structure or ground state is in some doubt; see the notes after the results.", "structure": {"cell": {"a": 13.449, "b": 6.942, "c": 6.067}, "sites": [["Fr", "8g", 0.1519, 0.2824, 0.25], ["Co", "4c", 0, 0.8477, 0.25], ["O", "4a", 0, 0, 0], ["O", "8g", 0.1105, 0.7144, 0.25]], "relaxed_in": "r²SCAN+U (U = 2.3 eV on Co)", "starting_structure": "a guess, made by putting other elements into another crystal's structure, with its cell estimated from like compounds, by learned potentials and a fit to DFT's volumes"}, "values": {"band_gap_eV": 3.0, "gap_type": "indirect, but nearly direct", "least_direct_gap_eV": 3.02, "band_gap_with_spin_orbit_eV": 2.99, "sizes_of_the_largest_moments_within_atomic_spheres_μB": {"Co": 2.96, "O": 0.5}}, "ground_state": {"method": "r²SCAN+U", "program": "dft", "energy_above_hull_meV_per_atom": 17, "band_gap_eV": 1.77, "band_gap_with_spin_orbit_eV": 1.76, "magnetic_order": "antiferromagnetic"}, "notes_on_the_results": {"notes": ["The gap with spin–orbit coupling is HSE06's, less the 0.01 eV that the coupling takes from the gap in r²SCAN+U on this structure.", "The remaining notes are on the crystal's structure and ground state.", "The crystal lies 17 meV per atom above another structure of this formula, one built by analogy with a form of Cs₂CoO₃, in space group Cmce."]}, "run_times": {"this_property": ["HSE06 single point with band energies (24 atoms, 8 k-points, bands at 3 k-points, spin-polarised): 94 s on 32 vCPUs (Intel Xeon)."]}}